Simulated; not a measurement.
{"formula": "Ni2NbAl", "space_group": "Fm-3m", "property": "relaxed structure and ground state", "method": {"name": "r²SCANh", "program": "dft", "in_general": "The crystal is relaxed with density functional theory in a plane-wave PAW code, using r²SCANh, a hybrid of r²SCAN with a tenth of exact exchange, with spin. DFT starts from a learned potential's guess (PET-MAD or PET-OMat) where that lies near the starting structure, and from the starting structure too where the guess goes far. A few collinear magnetic orders are tried wherever a moment survives, and the relaxation keeps the starting symmetry unless such an order lowers it. All this is at 0 K, for perfectly ordered crystals, without zero-point energy, spin–orbit coupling, a Hubbard U or long-range dispersion forces. Here r²SCAN relaxes each crystal first and searches its magnetic orders. r²SCANh then relaxes it again on a coarser k-mesh, and its energy is corrected to the usual mesh by the change that r²SCAN shows between the two. That leaves an error of about 2 meV per atom in an insulator, and up to 20 in a metal. Where both functionals give a crystal no moments and a gap of over 0.15 eV, and r²SCAN shows that the coarser mesh displaces its structure, that is corrected in the same way.", "caveats": ["Elemental Ni's magnetic order and energy are in doubt, since its d orbitals have several states. In our tests in HSE06, a ferromagnet of lower symmetry lay 0.05 eV per atom below the cubic one that was compared."]}, "notes": ["r²SCANh began from r²SCAN's result, and ran on a coarser k-mesh. Its energy is corrected to the usual mesh by the change that r²SCAN shows between the two, which in a metal leaves it uncertain by 5 to 20 meV per atom.", "Elemental Ni's magnetic order and energy are in doubt, since its d orbitals have several states. In our tests in HSE06, a ferromagnet of lower symmetry lay 0.05 eV per atom below the cubic one that was compared."], "structure": {"cell": {"a": 5.932}, "sites": [["Ni", "8c", 0.25, 0.25, 0.25], ["Nb", "4a", 0, 0, 0], ["Al", "4b", 0.5, 0.5, 0.5]], "relaxed_in": "r²SCANh", "starting_structure": "a calculated one from the Materials Project", "before_relaxation": {"space_group": "Fm-3m", "cell": {"a": 5.961}, "sites": [["Ni", "8c", 0.25, 0.25, 0.25], ["Nb", "4a", 0, 0, 0], ["Al", "4b", 0.5, 0.5, 0.5]]}}, "values": {"volume_Å3_per_atom": 13.05, "density_g_per_cm3": 7.55, "formation_energy_eV_per_atom": -0.468, "band_gap_eV": 0.0, "magnetic_order": "none"}, "notes_on_the_results": {"notes": ["Relaxed Ni₂NbAl: space group Fm-3m, 4 atoms in the primitive cell, 13.05 Å³ per atom, 7.55 g/cm³", "Neighbours: Ni has 4 Al at 2.57 Å, 4 Nb at 2.57 Å and 6 Ni at 2.97 Å. Nb has 8 Ni at 2.57 Å and 6 Al at 2.97 Å. Al has 8 Ni at 2.57 Å and 6 Nb at 2.97 Å.", "Formation energy: −0.468 eV per atom, from ferromagnetic fcc Ni (space group Fm-3m), bcc Nb (space group Im-3m) and fcc Al (space group Fm-3m).", "Magnetism: no moments. No lower state with moments came from a search in r²SCAN, or from a start with high spins in r²SCANh.", "r²SCAN had relaxed the crystal to 13.15 Å³ per atom.", "Band gap (r²SCANh): none, so it is a metal."]}, "run_times": {"this_calculation": ["r²SCAN single point, 18 runs: from 2 s (4 atoms, 9×9×9 k-mesh, light settings) to 15 s (8 atoms, 432 k-points, spin-polarised, light settings) on 4 vCPUs (AMD EPYC), summing to 98 s.", "r²SCAN relaxation, 2 runs (4 atoms): 4 s (9×9×9 k-mesh, 4 steps) and 7 s (16×16×16 k-mesh, 5 steps) on 4 vCPUs (AMD EPYC).", "r²SCANh single point, 3 runs (4 atoms, 432 k-points): from 25 s to 77 s (spin-polarised) on 16 vCPUs (AMD EPYC), summing to 2.5 min.", "r²SCANh relaxation (4 atoms, 432 k-points, 4 steps): 2.3 min on 16 vCPUs (AMD EPYC).", "Together these used 84 vCPU-minutes."]}}